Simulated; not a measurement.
{"formula": "Y8CoGa2", "space_group": "C2/m", "property": "magnetic ground state among collinear orders", "method": {"name": "r²SCAN", "program": "dft", "known_error": "On metals of V to Ni other than oxides and halides in our tests, it told rightly whether a magnet has a net moment or is an antiferromagnet in 82 of 96, made strong magnets' net moments 14% too large on average, and gave moments to 13 of 22 that have no magnetic order. Its competing phases and elements may have used any of our builds. Put on one zero, their energies agreed within 0.13 meV per atom in nine of ten, but about one magnetic run in fifty ended in another state."}, "notes": ["The moments are spins alone, and a site's is that within a sphere whose radius is about 0.4 of its atom's shortest bond.", "A label such as Y1 counts that element's sites, in the structure's order.", "r²SCAN puts the magnetic metals Cr, Fe and Co too low in energy beside many of their compounds, so one that has been made can seem unstable, most of all where that element is among its competing phases.", "Plain r²SCAN's moments in the antiferromagnetic metals that we tested were about right where the measured ones are large, but 1 to 2 μB too high where those are about 2 μB or less. Plain r²SCAN also gives moments, small or large, to many metals that have no magnetic order."], "caution": "Some of these results are doubtful; see the notes after them.", "structure": {"cell": {"a": 18.437, "b": 4.967, "c": 6.608, "beta": 103.8}, "sites": [["Y", "4i", 0.0888, 0, 0.4531], ["Y", "4i", 0.1546, 0, 0.9774], ["Y", "4i", 0.2936, 0, 0.6795], ["Y", "4i", 0.4756, 0, 0.2105], ["Co", "2a", 0, 0, 0], ["Ga", "4i", 0.3138, 0, 0.2488]], "relaxed_in": "r²SCAN", "starting_structure": "a calculated one from the Alexandria database"}, "values": {"magnetic_order": "antiferromagnetic", "kind_of_order_is_decided_in_this_method": false, "net_moment_μB_per_formula_unit": 0.0, "site_moments_μB": {"Y1": [0.04, -0.04], "Y2": [0.05, -0.05], "Y3": [0.06, -0.06], "Y4": [0.11, -0.11], "Co": [1.48, -1.48]}, "list_of_orders": [{"order": "parallel spins on Co", "energy_meV_per_magnetic_atom": 0}, {"order": "the ground state's order (spins opposed in none of the Co–Co pairs at 4.96 Å, none at 6.61 Å and all at 9.55 Å)", "energy_meV_per_magnetic_atom": 7.9}, {"order": "spins opposed in none of the Co–Co pairs at 4.96 Å, all at 6.61 Å and none at 9.55 Å", "energy_meV_per_magnetic_atom": 10.7}, {"order": "spins opposed in none of the Co–Co pairs at 4.96 Å, half at 6.61 Å and half at 9.55 Å", "energy_meV_per_magnetic_atom": 17.6}, {"order": "spins opposed in all of the Co–Co pairs at 4.96 Å, none at 6.61 Å and half at 9.55 Å", "energy_meV_per_magnetic_atom": 52}]}, "ground_state": {"method": "r²SCAN", "program": "dft", "energy_above_hull_meV_per_atom": 73}, "notes_on_the_results": {"notes": ["By their coarse meshes of k-points, the list's energies can be several meV off.", "The magnetic order is undecided, since the lowest states are too close to rank with confidence. The values are for one of them. Spins are parallel out to 8.27 Å, and opposed in all of the Co–Co pairs at 9.55 Å and in none at 9.93 Å. The spins form alternating (100) layers, 9.0 Å apart.", "This is the lowest state found from eight collinear starts. The list's distances and energies, per Co, are from rougher runs with fewer k-points, on the structure relaxed from parallel spins. With the two compared states relaxed and with the full k-points, this state lies 1.1 meV per Co below the state whose large Co spins are parallel. The list leaves out further states, from +18.5 up."]}}